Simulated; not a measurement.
{"formula": "Ca3Zn2Ge4", "space_group": "C2/m", "property": "Bader charges", "method": {"name": "r²SCAN, with Bader's analysis of the density", "program": "our DFT code", "known_error": "In our tests on over 100 crystals, our DFT code's and VASP's mean charges of an element differed by 0.01 e in the median, and by about 0.3 e at most, in perchlorates, where our DFT code's match a calculation with all the electrons."}, "notes": ["Sites are numbered by element in the order of the structure's list, and are given only where an element's atoms differ by 0.05 e or more.", "A Bader charge is not an oxidation state: in a salt it's usually smaller, and in an alloy it also counts how the atoms share the space.", "Our own script averages the atoms' charges, and gives any maximum of the density on a bond between two like atoms of a non-metal or metalloid to those atoms.", "Electrons between the atoms, as in an electride, count as an atom's unless the density has a maximum there."], "structure": {"cell": {"a": 11.207, "b": 4.218, "c": 8.298, "beta": 103.83}, "sites": [["Ca", "2a", 0, 0, 0], ["Ca", "4i", 0.3834, 0, 0.3012], ["Zn", "4i", 0.3067, 0, 0.6331], ["Ge", "4i", 0.079, 0, 0.4017], ["Ge", "4i", 0.2927, 0, 0.9358]], "relaxed_in": "r²SCAN", "starting_structure": "a calculated one from the Alexandria database"}, "values": {"mean_charges_e": {"Ca": 1.36, "Zn": 0.03, "Ge": -1.04}, "charges_of_unlike_sites_e": {"Ge1": -1.08, "Ge2": -0.99}, "mean_basin_volumes_Å3": {"Ca": 14.2, "Zn": 17.2, "Ge": 28.3}}, "ground_state": {"method": "r²SCAN", "program": "our DFT code", "energy_above_hull_meV_per_atom": 47, "magnetic_order": "none"}, "run_times": {"this_property": ["Our DFT code, r²SCAN single point with Bader charges (9 atoms, 480 k-points): 14 s on 16 vCPUs (AMD EPYC)."]}}